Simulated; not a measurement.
{"film": "amorphous In–Ga–Mg oxide (In:Ga:Mg = 1:1:1)", "defect": "an oxygen vacancy", "series": "Oxygen vacancies in amorphous In–Ga–Mg oxide (In:Ga:Mg = 1:1:1), from site to site", "method": "Plane-wave PAW DFT in our DFT code, at the one k-point (¼, ¼, ¼) and at the film's own fixed lattice. r²SCAN found the structures, with the middle of a smooth cutoff at 330 eV in the searches and then at 540 eV. HSE06, DD-PBE0 and HISS are single points at those structures, at 510 eV. DD-PBE0 has 1/ε∞ = 0.3 of exact exchange, by the film's calculated ε∞, and HISS is a double range-separated hybrid. An even number of electrons was relaxed without spin, and then tested for a lower magnetic state in r²SCAN, but in the hybrids only at saddles with a narrow gap. \"HSE06, relaxed\" is no single point, but has each structure converged again in HSE06. At each charge DFT relaxed starting structures about the site, and for a full shell that stayed there a learned potential proposed more. The lowest form at the site was taken, which needn't be the lowest in the cell. Where hops were searched, it then settled, step by step, into any lower minimum that it reaches with its electrons kept, either over less than 0.2 eV or, if that minimum is no hop away, by a way no higher than its lowest hop. Values are for the settled form unless they say otherwise. A vacancy lies at that O site of the perfect film which is left over when all O are matched to those by the least movement, so it can move while trapped electrons stay on some of the same metals. An ionised one often settles at another site, and its main level then includes that move. Annealing, which wasn't done, would let an ionised one find lower sites and the glass close up further about it, and so raise its levels. Where no other start held two electrons, some moved metals or an O by 1 to 3 Å to make room for them, and how fast such a form arises is unknown. A formation energy has the Fermi level at the conduction edge, counts O from ½O₂ and H from ½H₂ at rest, and has Kumagai and Oba's correction for a charge's images. A level (q/q′) is the Fermi level at which those charges tie. Levels are counted from the same method's conduction edge in the perfect cell, with its atoms at rest, so a negative one is in the gap and a positive one in the band. That edge is at Γ, from a 2×2×2 mesh. Electrons that spread over more than a quarter of the atoms are the band's, and give no value. Atoms' shares and charges, lengths and harmonic wavenumbers are r²SCAN's. A free energy adds the ideal gas and three modes for each atom that comes or goes, and no other change in the film's vibrations or edges. To see whether the glass itself had relaxed, each full shell's form was undone, with any missing O put back in the best of up to 25 holes. A form one hop away wasn't, and may include such a gain. It's the end of one of the lowest few hops, and others may end lower. A metal counts as bonded to O and to H within 2.65 and 2.45 Å for In, 2.35 and 2.2 Å for Ga and 2.65 and 2.45 Å for Mg. A bond to O is broken or made if it passes that by 0.15 Å on both sides. Coordinates are in Å from the O, the vacant site, the H or the middle of two H.", "film's_making": "The film is modelled by 6 cubic and periodic cells of 154 atoms, with no surface and no hydrogen of their own. They're fully oxidised (In at +3, Ga at +3, Mg at +2), so no cation dopes them, and they have no carriers. A learned potential cooled each from a melt, at 30 K/ps from 1,900 to 700 K, at no pressure. Its cations began mixed at random, and cells so small can't show whether they would separate. r²SCAN relaxed the cells to zero pressure, though a cube keeps a shear stress, mostly of 1 to 2 GPa, and aged them: it put a vacancy (neutral, and +2) or a proton at each O, or a hydride beside each metal atom, relaxed, undid that and relaxed again, and kept forms that were over 0.04 eV lower with no O–O or metal–metal bond. A wider search can still find lower ones. A sputtered or ALD film isn't made so, and its structure may differ.", "known_errors": "A random sample of defects was repeated, across some tens of amorphous oxides of In or Sn with various other cations. At the same structures, 34 r²SCAN levels differed in VASP by 0.03 eV, and 70 formation energies by 0.05 (root mean squares; 2 and 4% of the gap). From each method's conduction edge, 136 levels lay on average 0.53 eV higher in r²SCAN than in the RPA with G₀W₀'s edge, and 0.38 higher in HSE06 (20 and 14% of G₀W₀'s gap). DD-PBE0's and HISS's differed from the RPA's by 2 and 4% of it (root mean squares), though their gaps are 19 and 23% wider. None of those was a one-electron level, or that of a hydroxyl's own search. The following tests are of the same methods in amorphous In–Ga–Zn oxides, and not in this film. At 34 sites r²SCAN's search was repeated with twice the effort and another seed. Of their 60 forms, 49 kept their energy within 0.05 eV. Seven came out lower, by up to 0.4 eV (about 30% of r²SCAN's gap), and four higher, by up to 0.75. Forms in five compositions were relaxed again in cells eight times as large, in r²SCAN at the lower cutoff and with no new search. Some bare vacancies then gave their electrons to the band, and fell by 0.4 to 1.5 eV (30% of r²SCAN's gap or more), so the small cell can hold forms that a film wouldn't. They were all three neutral ones whose filled level lay within 0.3 eV of the conduction edge, three of 13 from there to 0.7, and seven of nine at +1 within 0.6, but none of 13 deeper forms. With electrons kept at the defect, 39 levels moved by 0.05 eV (root mean square; 4% of that gap), and 81 formation energies by 0.06, but 20 others, in which more than five atoms move over 0.5 Å, by 0.18 (15%). Where the ionised vacancy barely stays at its site, how far it settles depends on the search. ", "lab_check": "Nothing that this method gives for defects in this film has been checked against measurements. Against six measured amorphous oxides with Sn or Mg, HSE06's gaps were on average 31% too narrow, and HISS's and DD-PBE0's 12 and 15% off (root mean squares). What follows is of the same method in oxides of In, Ga and Zn alone. We found no measured thermodynamic level or formation energy of this defect in an amorphous film, so those and their trends with composition are unchecked. In crystalline ZnO, each method makes the vacancy deep, with no stable +1 charge, as is observed. Its filled level's depth there was 32% (1.0 eV) less than its absorption peak's energy in HSE06, which misses our bar of 0.8 eV, and 9 to 11% less in DD-PBE0 and HISS. With no bar set, 53 neutral vacancies' filled levels in amorphous InGaZnO₄ were compared with the mean optical depths of states in two sorts of transistor, which were put down to vacancies only by comparison with DFT. On average HSE06's were 17 and 31% too shallow, DD-PBE0's 36 and 13% too deep, and HISS's within 15%. HSE06's gap of amorphous InGaZnO₄ is 21% under measured ones, and DD-PBE0's and HISS's are 8 to 9% over.", "cell": {"atoms": "In22 Ga22 Mg22 O88", "side_Å": 12.36, "film's_density_g/cm³": 5.2}, "site": "cell 3, site 128 (In3Mg), an O that was chosen at random, apart from its cell's others", "that_O_in_the_perfect_film": {"its_metals_(and_how_many_O_each_has)": "In at 2.09 Å (6 O), Mg at 2.12 Å (5 O), In at 2.19 Å (6 O), In at 2.27 Å (6 O)", "Bader_charge_e": -1.36, "electron's_potential_energy_over_the_mean_at_O_eV": 0.28, "atoms_within_3.5_Å_xyz": "O 0.00 0.00 0.00; In -0.77 0.96 -1.69; Mg -0.15 -0.49 2.05; In 0.54 -2.00 -0.71; In 2.11 0.82 0.15; O -0.30 -2.30 1.29; O 1.58 0.52 2.23; O 1.33 1.60 -1.88; O 2.49 -0.99 -1.04; O -2.60 -0.24 -1.67; O 0.27 -1.10 -2.92; O 1.87 2.77 0.71; O -0.82 3.08 -1.23; O -1.09 2.80 1.72"}, "cell's_gap_eV": {"r²SCAN": 1.84, "HSE06": 2.85, "DD-PBE0": 4.04, "HISS": 3.78, "HSE06, relaxed": 2.89}, "calculated_static_permittivity_in_the_correction": 12.0, "charges": [{"charge": "+2", "starting_structures": "28, of which 1 went to another place or bonding", "has_settled_at_another_O_site": {"its_metals_(and_how_many_O_each_has)": "In at 2.04 Å (5 O), In at 2.21 Å (6 O), In at 2.25 Å (5 O), In at 2.31 Å (6 O)", "Bader_charge_e": -1.27, "electron's_potential_energy_over_the_mean_at_O_eV": 0.14}, "from_the_chosen_site_Å": 2.81, "film's_change": {"furthest_move": "O by 2.43 Å", "move_over_0.5_Å": "1 O and 1 In", "bonds_broken": "3 In–O", "bonds_made": "3 In–O"}, "atoms_within_3.5_Å_xyz": "In 0.79 -1.60 -1.07; In -2.34 -0.45 0.23; O -1.15 -1.44 1.58; O -1.83 1.52 0.66; In 0.90 -0.90 2.20; O -1.86 -0.21 -1.79; O 1.08 1.83 -1.50; O 2.59 -0.68 -0.42; O 0.60 1.08 2.52; In -0.60 2.72 -0.56; O 1.17 -2.59 0.84; O -0.99 -2.72 -1.14; In 2.95 1.48 -0.67", "formation_energy_eV": {"r²SCAN": 3.75, "HSE06": 3.94, "DD-PBE0": 5.01, "HISS": 4.99, "HSE06, relaxed": 4.01}, "of_which_the_images'_correction_in_r²SCAN_eV": 0.5, "a_lower_form_one_hop_away": {"hop": "the vacancy moves", "barrier_in_r²SCAN_eV": 0.86, "formation_energy_eV": {"r²SCAN": 3.7, "HSE06": 3.94, "DD-PBE0": 5.01, "HISS": 5.02, "HSE06, relaxed": 3.97}}, "formation_energy_at_the_chosen_site,_before_it_settles_eV": {"r²SCAN": 3.77, "HSE06": 3.95, "DD-PBE0": 5.0, "HISS": 4.98, "HSE06, relaxed": 4.0}}, {"charge": "+1", "starting_structures": "4, of which 4 gave electrons to the conduction band", "no_form": "r²SCAN found none here, and the hybrids weren't tried."}, {"charge": "0", "starting_structures": "33, of which 6 gave electrons to the conduction band and 1 went to another place or bonding", "trapped_electrons": {"of_the_highest_filled_level": "In with 4 O has 25% (and gains 0.76 e), In with 5 O has 12% (and gains 0.36 e)", "closest_of_those_metals": "In–In at 3.00 Å, against 3.38 in the perfect film"}, "film's_change": {"furthest_move": "O by 0.38 Å", "bonds_made": "1 Ga–O"}, "atoms_within_3.5_Å_xyz": "In -0.73 0.86 -1.48; In 0.42 -1.83 -0.81; Mg -0.20 -0.54 2.32; O -0.32 -2.11 1.23; In 2.32 0.89 0.15; O 1.49 0.46 2.10; O 1.40 1.61 -1.74; O 2.42 -0.94 -1.03; O -2.71 -0.36 -1.61; O -0.80 3.05 -1.18; O 0.34 -1.01 -3.28; O -1.10 2.80 1.73; O 1.92 2.79 0.78", "trapped_electrons'_Kohn–Sham_level_eV": {"r²SCAN": -0.77, "HSE06": -1.29, "DD-PBE0": -2.29, "HISS": -1.74, "HSE06, relaxed": -1.44}, "formation_energy_eV": {"r²SCAN": 3.77, "HSE06": 3.47, "DD-PBE0": 3.56, "HISS": 3.91, "HSE06, relaxed": 3.47}, "a_lower_form_one_hop_away": {"hop": "the vacancy moves", "barrier_in_r²SCAN_eV": 1.68, "formation_energy_eV": {"r²SCAN": 3.52, "HSE06": 3.21, "DD-PBE0": 3.29, "HISS": 3.61, "HSE06, relaxed": 3.21}}}], "level_(+2/0)_from_the_conduction_edge_eV": {"r²SCAN": 0.01, "HSE06": -0.24, "DD-PBE0": -0.73, "HISS": -0.54, "HSE06, relaxed": -0.27}, "that_level_with_the_lower_forms_one_hop_away_eV": {"r²SCAN": -0.09, "HSE06": -0.37, "DD-PBE0": -0.86, "HISS": -0.71, "HSE06, relaxed": -0.38}, "stable_charge_at_the_conduction_edge,_before_any_hop": {"r²SCAN": "+2", "HSE06": "0", "DD-PBE0": "0", "HISS": "0", "HSE06, relaxed": "0"}, "those_methods_agree_on_it": false, "levels_with_every_charge_at_the_chosen_site_eV": {"(+2/0)": {"r²SCAN": 0.0, "HSE06": -0.24, "DD-PBE0": -0.72, "HISS": -0.54, "HSE06, relaxed": -0.26}}, "notes": ["In r²SCAN, the other charge is the stable one after that hop."], "note_on_the_runs": "A run of rough relaxations has up to four, with the time of all and the steps of the longest.", "run_times": ["rough r²SCAN relaxations of a search, in our DFT code, 30 runs (153 to 154 atoms): 71 to 1,407 s each on 4 vCPUs (AMD EPYC, AMD EPYC 9755, Intel Xeon).", "relaxations with a learned potential, and not DFT, 2 runs (153 atoms): 6 to 8 s each on one shared H100.", "r²SCAN relaxation and single point, in our DFT code, 4 runs (153 to 154 atoms): 153 to 308 s each on 8 vCPUs (AMD EPYC, Intel Xeon).", "single points in HSE06, DD-PBE0, HISS, with the search for lower states, in our DFT code, 4 runs (153 to 154 atoms): 35 to 46 s each on one H100.", "HSE06 relaxation and single point, in our DFT code, 4 runs (153 to 154 atoms): 21 to 27 s each on one H100.", "the molecule O₂ in each method, in our DFT code (2 atoms): 476 s on 8 vCPUs (Intel Xeon).", "r²SCAN force constants by finite differences, in our DFT code (154 atoms): 141 s on 8 vCPUs (AMD EPYC).", "single points in r²SCAN, HSE06, DD-PBE0, HISS, with the search for lower states, in our DFT code (154 atoms): 2,891 s on 32 vCPUs (Intel Xeon).", "single points in HSE06, with the search for lower states, in our DFT code (154 atoms): 749 s on 32 vCPUs (AMD EPYC)."]}